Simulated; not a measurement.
{"formula": "Sc5Ni2Sn", "space_group": "I4/mcm", "property": "relaxed structure and formation energy", "method": {"name": "r²SCAN", "program": "dft", "known_error": "On alloys and other crystals with few anions or none in our tests, it missed measured formation enthalpies by 0.05 eV per atom and volumes by 1.5% on average. Its competing phases and elements may have used any of our builds. Put on one zero, their energies agreed within 0.13 meV per atom in nine of ten, but about one magnetic run in fifty ended in another state."}, "notes": ["A learned potential took the relaxation's first steps, and DFT finished it. No distortion of lower symmetry was looked for, except any that an order of spins or orbitals brings, so the crystal may be unstable against one.", "The values with spin–orbit coupling rest on a further run, with no atom moved and the spins started along c. All the others leave it out.", "The hull is built from a list of measured and predicted phases of these elements, in the same method. Most of those were relaxed by a learned potential and then loosely by DFT, which in a few left the potential's cell as it was.", "In our tests the cohesive energies of 22 transition metals missed by 0.4 eV per atom on average, and a compound carries its elements' errors in proportion.", "The states at the Fermi level are averaged over about 0.1 eV.", "A label such as Sc1 counts that element's sites, in the structure's order.", "The formation energy is relative to hcp Sc (ferromagnetic in r²SCAN, unlike the real metal; the moments lower that metal by about 40 meV per Sc atom), ferromagnetic fcc Ni and grey Sn.", "Our list of phases has no other structure of this formula, so none was compared.", "r²SCAN puts grey tin, the reference for Sn, about 0.1 eV per atom too far below white tin, the metal (against the real difference in Mehl et al., arXiv:2010.07168). So a metal's formation energy can be about 0.1 eV too high for each Sn atom, as our fit to measured intermetallics also finds, with a wide scatter. That changes its energy above the hull only where elemental Sn is a competing phase."], "caution": "Some of these results are doubtful; see the notes after them.", "values": {"formation_energy_eV_per_atom": -0.474, "energy_above_hull_meV_per_atom": 31, "cohesive_energy_eV_per_atom": 4.56, "band_gap_eV": 0.0, "states_at_fermi_level_per_eV_per_atom": 1.04, "unenhanced_sommerfeld_coefficient_mJ_per_K2_per_mol_of_atoms": 2.46, "density_g_per_cm3": 4.76, "volume_Å3_per_atom": 20.08, "magnetic_order": "ferromagnetic", "kind_of_order_is_decided_in_this_method": false, "net_moment_μB_per_formula_unit": 0.33, "formation_energy_with_spin_orbit_eV_per_atom": -0.475, "band_gap_with_spin_orbit_eV": 0.0, "states_at_fermi_level_with_spin_orbit_per_eV_per_atom": 1.04, "dimensions_of_bonding": 3, "is_polar": false, "nearest_neighbours_Å": {"Ni–Ni": 2.62, "Sc–Ni": 2.67, "Sc–Sn": 3.06}, "neighbours": {"Sc1": "4 Ni at 2.83 Å, 2 Sn at 3.11 Å and 8 Sc at 3.18 Å", "Sc2": "3 Ni (2 at 2.67 and 1 at 2.73 Å), 2 Sn at 3.06 Å and 7 Sc at 3.18 to 3.68 Å", "Ni": "1 Ni at 2.62 Å and 8 Sc (4 at 2.67, 2 at 2.73 and 2 at 2.83 Å)", "Sn": "10 Sc (8 at 3.06 and 2 at 3.11 Å)"}, "lowest_mixture_of_other_formulas": [{"formula": "Sc12Ni5Sn", "space_group": "Immm", "share_of_atoms": 0.562, "formation_energy_eV_per_atom": -0.408, "structure_is_from": "Alexandria"}, {"formula": "Sc5Sn3", "space_group": "P6_3/mcm", "share_of_atoms": 0.25, "formation_energy_eV_per_atom": -0.753, "structure_is_from": "the Materials Project"}, {"formula": "ScNi", "space_group": "Pm-3m", "share_of_atoms": 0.188, "formation_energy_eV_per_atom": -0.466, "structure_is_from": "the Materials Project"}], "energy_above_that_mixture_meV_per_atom": 31}, "structure": {"cell": {"a": 7.191, "c": 12.427}, "sites": [["Sc", "4c", 0, 0, 0], ["Sc", "16l", 0.159, 0.659, 0.1342], ["Ni", "8h", 0.3713, 0.8713, 0], ["Sn", "4a", 0, 0, 0.25]], "relaxed_in": "r²SCAN", "before_relaxation": {"source": "a calculated one from the Alexandria database", "space_group": "I4/mcm", "cell": {"a": 7.214, "c": 12.435}, "sites": [["Sc", "4c", 0, 0, 0], ["Sc", "16l", 0.1575, 0.6575, 0.1367], ["Ni", "8h", 0.37, 0.87, 0], ["Sn", "4a", 0, 0, 0.25]]}}, "notes_on_the_results": {"notes": ["The relaxed crystal is itself among the listed phases, one from Alexandria.", "The magnetic order is undecided, since the lowest states are too close to rank with confidence. DFT often gives a metal weak moments that the real one lacks, so this one's may not be real."]}, "run_times": {"relaxation_and_ground_state": ["The learned potential PET-OMat, first guess at the structure, which DFT may not use (16 atoms): 7 s on 4 vCPUs (AMD EPYC).", "r²SCAN single point, 7 runs (16 atoms): from 13 s (128 k-points, light settings) to 39 s (128 k-points, spin-polarised, light settings) on 4 vCPUs (AMD EPYC), summing to 3.2 min.", "r²SCAN single point, 6 runs (16 atoms, spin-polarised): from 39 s to 75 s (both of those: 128 k-points, light settings) on 16 vCPUs (AMD EPYC), summing to 5.2 min.", "r²SCAN relaxation (16 atoms, 5×5×5 k-mesh, spin-polarised, 5 steps): 26 s on 16 vCPUs (AMD EPYC).", "r²SCAN single point with band energies (16 atoms, 288 k-points, bands at 94 k-points, spin-polarised): 76 s on 16 vCPUs (AMD EPYC).", "r²SCAN single point with density of states (16 atoms, 75 k-points, 600-point k-mesh for the density of states, spin-polarised): 24 s on 16 vCPUs (AMD EPYC).", "r²SCAN+SOC single point with density of states (16 atoms, 75 k-points, 600-point k-mesh for the density of states): 90 s on 16 vCPUs (AMD EPYC).", "Together these used 2.6 vCPU-hours."]}}